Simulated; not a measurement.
{"formula": "V2Rh5Pt", "space_group": "Amm2", "property": "magnetic ground state among collinear orders", "method": {"name": "r²SCAN", "program": "dft", "known_error": "On metals of V to Ni other than oxides and halides in our tests, it told rightly whether a magnet has a net moment or is an antiferromagnet in 82 of 96, made strong magnets' net moments 14% too large on average, and gave moments to 13 of 22 that have no magnetic order. Its competing phases and elements may have used any of our builds. Put on one zero, their energies agreed within 0.13 meV per atom in nine of ten, but about one magnetic run in fifty ended in another state."}, "notes": ["The values leave out spin–orbit coupling."], "structure": {"cell": {"a": 4.297, "b": 5.418, "c": 9.344}, "sites": [["V", "2a", 0, 0, 0], ["V", "2b", 0.5, 0, 0.328], ["Rh", "2a", 0, 0, 0.495], ["Rh", "4d", 0, 0.2463, 0.245], ["Rh", "4e", 0.5, 0.2496, 0.0784], ["Pt", "2b", 0.5, 0, 0.8304]], "relaxed_in": "r²SCAN", "starting_structure": "a calculated one from the Open Quantum Materials Database"}, "values": {"magnetic_order": "none", "kind_of_order_is_decided_in_this_method": true, "net_moment_μB_per_formula_unit": 0.0}, "ground_state": {"method": "r²SCAN", "program": "dft", "energy_above_hull_meV_per_atom": 0}, "notes_on_the_results": {"notes": ["No lower state came from starting with parallel spins."]}}